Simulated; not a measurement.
{"formula": "HfSnO4", "space_group": "I4_1md", "property": "Seebeck coefficient against doping and temperature", "of": {"carriers": "holes"}, "method": {"name": "Boltzmann equation at a constant relaxation time, on HSE06's bands with spin–orbit coupling, as our own script fitted them to its levels and r²SCAN's", "program": "The DFT code and BoltzTraP2 26.3.1", "known_error": "In our only tests with gaps over 1 eV in r²SCAN, on three oxides and TiCoSb, whose gaps reach 2.2 eV, it fell short of all 14 measured coefficients, typically by a third."}, "notes": ["BoltzTraP2 interpolated the bands from 74 k-points that symmetry leaves distinct, and misses further points near the edges by about 1 meV.", "Each mass is that of one parabolic band with as many holes and the same conductivity or Seebeck coefficient.", "The values without an axis are for grains of all orientations side by side.", "While one sign of carrier conducts, the coefficient depends on how the relaxation time changes with energy, and not on its length. The second set of values has scattering in proportion to the density of states, which in doped crystals missed measurements by more, nearly always falling short, and sometimes had the wrong sign.", "Doping only moves the Fermi level in the static crystal's bands, which is crude at 10²¹ per cm³. Phonon drag and polarons are left out, and whether the crystal can be so doped or so heated isn't calculated.", "The remaining notes are on the crystal's structure and ground state.", "The gap in r²SCAN is typically 20 to 30% too narrow, by our tests."], "caution": "Some of these results are doubtful; see the notes after them.", "values": {"net_doping_per_cm3": [1e+18, 1e+19, 1e+20, 1e+21], "seebeck_coefficient_microvolt_per_K": {"300 K": [564, 367, 180, 52], "600 K": [655, 457, 263, 100], "900 K": [712, 514, 318, 144]}, "seebeck_coefficient_with_scattering_by_density_of_states_microvolt_per_K": {"300 K": [511, 316, 137, 23], "600 K": [601, 403, 211, 51], "900 K": [650, 452, 257, 80]}, "seebeck_coefficient_by_axis_microvolt_per_K": {"a": {"300 K": [564, 367, 181, 52], "600 K": [656, 458, 264, 101], "900 K": [713, 515, 319, 144]}, "c": {"300 K": [564, 367, 180, 51], "600 K": [654, 456, 262, 99], "900 K": [710, 512, 317, 142]}}, "conductivity_over_relaxation_time_1e18_per_ohm_m_s": {"300 K": [0.016, 0.16, 1.5, 14], "600 K": [0.015, 0.15, 1.5, 13], "900 K": [0.013, 0.13, 1.3, 12]}, "conductivity_over_relaxation_time_by_axis_1e18_per_ohm_m_s": {"a": {"300 K": [0.016, 0.16, 1.6, 14], "600 K": [0.015, 0.15, 1.5, 13], "900 K": [0.014, 0.14, 1.4, 12]}, "c": {"300 K": [0.015, 0.15, 1.5, 13], "600 K": [0.014, 0.14, 1.4, 12], "900 K": [0.013, 0.13, 1.3, 11]}}, "fermi_level_below_the_valence_band_top_eV": {"300 K": [-0.1, -0.04, 0.03, 0.19], "600 K": [-0.27, -0.15, -0.02, 0.18], "900 K": [-0.45, -0.27, -0.09, 0.15]}, "conductivity_mass_in_electron_masses": {"300 K": [1.8, 1.8, 1.8, 2.1], "600 K": [1.9, 1.9, 1.9, 2.2], "900 K": [2.1, 2.1, 2.1, 2.4]}, "seebeck_mass_in_electron_masses": {"300 K": [1.7, 1.7, 1.7, 1.7], "600 K": [1.8, 1.8, 1.8, 1.8], "900 K": [1.8, 1.8, 1.8, 1.9]}, "highest_power_factor_over_relaxation_time_1e10_W_per_m_K2_s": {"300 K": 5.3, "600 K": 14, "900 K": 24}, "doping_at_that_power_factor_per_cm3": {"300 K": 2e+20, "600 K": 5e+20, "900 K": 1e+21}, "seebeck_coefficient_at_that_power_factor_microvolt_per_K": {"300 K": 138, "600 K": 142, "900 K": 144}, "gap_of_these_bands_eV": 4.07}, "structure": {"cell": {"a": 6.788, "c": 6.439}, "sites": [["Hf", "4a", 0, 0, 0], ["Sn", "4a", 0, 0, 0.4966], ["O", "8b", 0, 0.1952, 0.7461], ["O", "8b", 0, 0.1949, 0.25]], "relaxed_in": "r²SCAN", "starting_structure": "a calculated one from the Alexandria database"}, "ground_state": {"method": "r²SCAN", "program": "dft", "energy_above_hull_meV_per_atom": 50, "magnetic_order": "none"}, "notes_on_the_results": {"notes": ["The bands are r²SCAN's, corrected by a fit to HSE06's own levels at 36 k-points. Near the edges the fit misses a point that is left out of it by about 2 meV, on average.", "The bands have a gap of 4.07 eV, against a gap of 3.02 eV in r²SCAN with spin–orbit coupling.", "Within 0.3 eV of their top, the valence bands have maxima at Γ (one valley).", "The highest power factor is sought among the dopings of 10¹⁷ to 10²¹ per cm³ that give the coefficient the carriers' own sign, and leave the Fermi level within 0.5 eV of the gap. At 900 K it is still rising at one of those limits.", "The remaining notes are on the crystal's structure and ground state.", "Learned potentials relaxed some other structures of this formula and put them higher, and DFT didn't calculate them, so one may still be lower."]}, "run_times": {"this_property": ["r²SCAN+SOC single point with band energies, 3 runs (12 atoms, 4×4×4 k-mesh): from 11 s (bands at 19 k-points) to 14 s (bands at 43 k-points) on 16 vCPUs (AMD EPYC), summing to 39 s.", "r²SCAN+SOC single point with band energies (12 atoms, 4×4×4 k-mesh, bands at 6 k-points): 22 s on 4 vCPUs (AMD EPYC).", "Gaussian-process model of a hybrid's correction to the bands, 3 runs: 1 to 2 s each on 4 vCPUs (AMD EPYC), summing to 4 s.", "HSE06+SOC single point with band energies, 2 runs (12 atoms, 3×3×3 k-mesh, light settings): 49 s (bands at 12 k-points) and 79 s (bands at 18 k-points) on 16 vCPUs (AMD EPYC).", "BoltzTraP2, band interpolation and Boltzmann transport (12 atoms, 20 bands, 74 irreducible k-points): 7 s on 4 vCPUs (AMD EPYC).", "BoltzTraP2, band interpolation and search for valleys (12 atoms, 20 bands, 74 irreducible k-points): 3 s on 4 vCPUs (AMD EPYC).", "Together these used 47 vCPU-minutes."]}}